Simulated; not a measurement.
{"molecule": "PtCl2(CO)2", "what": "The cross section and rate for the ionisation of dicarbonyldichloroplatinum by electrons, with its polarisability, in the gas", "formula": "C2Cl2O2Pt", "ligands": {"CO": "carbonyl"}, "about": "Each species is calculated as one molecule in vacuum, in its lowest form found. Molecules are chosen to fill series, and some have never been made.", "series": ["The ions of MCl2(CO)2, in the gas", "The ions of PtClₙ(CO)2, in the gas", "The ions of PtCl2(CO)ₙ, in the gas"], "method": {"structure": "The lowest form found of the neutral, a singlet, from starts that the learned potential OrbMol-v2 proposed. It was relaxed in ωB97X-D3(BJ), in PySCF.", "cross_section": "The binary-encounter-Bethe (BEB) model of Kim and Rudd (Phys. Rev. A 50, 3954), a formula with no fitted constant, on the binding and kinetic energies of Hartree–Fock orbitals from PySCF 2.15.1. Those are in def2-TZVP. The level with the largest share (95%) of the orbital that ωB97X-D3(BJ)'s ion lacks is moved to ωB97M-V's vertical ionisation energy, as is any that lies above that, and the others keep Hartree–Fock's energies, which are often too deep. The rates depend strongly on those levels, so they're rougher than the peak. It's the total over all the ions that a collision gives, but leaves out excitation followed by autoionisation. Orbitals of like energies are listed together. Atoms beyond Ne have that basis uncontracted, and SBKJC core potentials, after Huo and Kim (Chem. Phys. Lett. 319, 576). Ionisation from those cores is left out.", "on_G₀W₀'s_levels": "The same sum, on ωB97X-D3(BJ)'s orbitals in that basis, with their binding energies from PySCF's G₀W₀ (density-fitted, by analytic continuation), and with no level moved. Each estimates a band of the photoelectron spectrum, without spin–orbit coupling, though beyond about 20 eV a real band often breaks up into satellites. Levels that DFT puts deeper than 40 eV only keep DFT's energies, and are marked so. A level's make-up is Löwdin's, in the free atoms' orbitals.", "dipole_and_polarisability": "ωB97M-V without its VV10 term, in PySCF, with all electrons in x2c-TZVPPall and diffuse functions. The polarisability is the electronic part alone, from the dipole in small static fields."}, "checks_against_measurements": ["On 1 measured peak cross section of a transition metal's compound, BEB on Hartree–Fock's levels is off by 0.30 Å² (2.0%), but that is too few to judge. BEB on G₀W₀'s levels is off by 9.7%.", "The rates, and the cross sections away from the peak, aren't checked.", "On 23 measured first photoelectron bands of transition metals' compounds (mostly closed shells), G₀W₀ is off by a mean of 0.25 eV (2.6%) and at most 0.7 eV, which passes the limit of 5% that was set beforehand. Their deeper levels aren't checked.", "On 16 measured polarisabilities (of hydrides, halides, three metallocenes and OsO4), ωB97M-V is off by a mean of 0.31 Å³ (3.6%), which passes the limit of 6% that was set beforehand, as do its trends. It had no case like this one, so this counts as unchecked."], "vertical_ionisation_energy_eV": {"ωB97M-V": 10.23, "PBE0-D3(BJ)": 10.03, "r²SCAN-D4": 9.91, "B2GP-PLYP-D3(BJ)": 10.15, "CCSD(T)": 10.25}, "Hartree–Fock_orbitals_[binding_eV,kinetic_eV,electrons]": [[11.1, 30.9, 2, "moved to the ionisation energy"], [11.3, 25.6, 2], [11.4, 31.7, 2], [11.7, 29.5, 2], [12.7, 39.8, 2], [13.8, 29.9, 2], [13.9, 44.9, 2], [15.0, 56.2, 4], [16.1, 56.2, 2], [19.5, 53.2, 6], [19.9, 50.2, 2], [20.8, 54.3, 2], [21.2, 53.0, 2], [24.1, 65.6, 4], [28.6, 15.6, 4], [43.3, 78.5, 4], [73.9, 63.9, 6], [124.0, 49.1, 2], [312.0, 436.1, 4], [564.2, 794.4, 4]], "BEB_cross_section_Å²": {"12 eV": 0.383, "15 eV": 1.96, "20 eV": 5.02, "30 eV": 9.97, "50 eV": 14.5, "70 eV": 15.7, "100 eV": 15.6, "200 eV": 12.9, "500 eV": 7.79, "1000 eV": 4.79}, "its_peak": {"eV": 82, "Å²": 15.8}, "BEB_rate_coefficient_for_Maxwellian_electrons_m³_per_s": {"kT = 2 eV": {"value": 2.8e-16, "with_the_methods'_highest_and_lowest_ionisation_energies": [2.8e-16, 3.1e-16]}, "kT = 3 eV": {"value": 2.6e-15, "with_the_methods'_highest_and_lowest_ionisation_energies": [2.6e-15, 2.7e-15]}, "kT = 5 eV": {"value": 1.8e-14, "with_the_methods'_highest_and_lowest_ionisation_energies": [1.8e-14, 1.9e-14]}, "kT = 10 eV": {"value": 1e-13, "with_the_methods'_highest_and_lowest_ionisation_energies": [1e-13, 1e-13]}}, "on_G₀W₀'s_levels": {"G₀W₀_levels_[binding_eV,kinetic_eV,electrons,make-up]": [[10.3, 32.9, 2, "85% Cl 3p"], [10.5, 33.2, 2, "84% Cl 3p"], [10.6, 26.1, 2, "97% Cl 3p"], [10.8, 32.2, 2, "77% Cl 3p"], [11.2, 48.4, 2, "62% Pt 5d, 20% Cl 3p"], [12.6, 37.2, 2, "59% Cl 3p, 21% Pt 5d"], [12.9, 53.6, 4, "74% Pt 5d"], [13.0, 32.5, 2, "68% Cl 3p"], [13.9, 53.7, 2, "63% Pt 5d"], [17.9, 53.0, 8, "60% O 2p, 31% C 2p"], [18.5, 59.2, 4, "41% O 2p"], [20.8, 64.8, 2, "33% O 2p, 28% C 2s"], [21.0, 58.0, 2, "30% C 2s, 28% O 2p"], [24.2, 15.9, 4, "88% Cl 3s"], [37.0, 79.7, 4, "56% O 2s"], [66.1, 64.5, 6, "99% Pt 5p", "DFT's"], [112.0, 50.3, 2, "97% Pt 5s", "DFT's"], [285.2, 435.3, 4, "99% C 1s", "DFT's"], [527.2, 793.7, 4, "100% O 1s", "DFT's"]], "BEB_cross_section_Å²": {"12 eV": 0.747, "15 eV": 2.98, "20 eV": 6.71, "30 eV": 12.5, "50 eV": 17.3, "70 eV": 18.5, "100 eV": 18.2, "200 eV": 14.8, "500 eV": 8.85, "1000 eV": 5.41}, "its_peak": {"eV": 78, "Å²": 18.6}, "BEB_rate_coefficient_for_Maxwellian_electrons_m³_per_s": {"kT = 2 eV": 4.4e-16, "kT = 3 eV": 3.7e-15, "kT = 5 eV": 2.4e-14, "kT = 10 eV": 1.3e-13}, "agreement": "Its first level, at 10.28 eV, is within 1% of ωB97M-V's vertical ionisation energy without its spin–orbit shift. Its peak is 17% above that on Hartree–Fock's levels, and its rate at kT = 3 eV is 44% above theirs."}, "in_ωB97M-V": {"dipole_moment_D": 5.34, "mean_polarisability_Å³": 13.9}, "atoms_in_ωB97X-D3(BJ)_Å": "Pt 0.000 0.000 0.000; Cl -1.177 1.067 1.639; Cl 1.217 -1.170 1.535; C -1.068 1.023 -1.199; O -1.712 1.640 -1.885; C 1.035 -0.939 -1.294; O 1.661 -1.505 -2.038", "run_times": ["ωB97X-D3(BJ) relaxations of a neutral species, with its vibrations, and its single points in four functionals and with spin–orbit coupling, and its ions at that structure, its Hartree–Fock orbitals and its dipole in small fields, in PySCF (7 atoms): 1,390 s on 8 vCPUs (Intel Xeon).", "ωB97X-D3(BJ) single points of a neutral and its cation, with the neutral's Hartree–Fock orbitals and G0W0 levels, in PySCF (7 atoms): 111 s on 8 vCPUs (AMD EPYC)."]}